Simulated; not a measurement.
{"formula": "Ca5PbSe6", "space_group": "C2/m", "property": "Bader charges", "method": {"name": "r²SCAN+rVV10, with Bader's analysis of the density", "program": "our DFT code", "known_error": "In our tests on over 100 crystals, our DFT code's and VASP's mean charges of an element differed by 0.01 e in the median, and by about 0.3 e at most, in perchlorates, where our DFT code's match a calculation with all the electrons."}, "notes": ["A Bader charge is not an oxidation state: in a salt it's usually smaller, and in an alloy it also counts how the atoms share the space.", "Our own script averages the atoms' charges, and gives any maximum of the density on a bond between two like atoms of a non-metal or metalloid to those atoms.", "The values leave out spin–orbit coupling.", "The remaining notes are on the crystal's structure and ground state.", "The gap in r²SCAN+rVV10 is typically 20 to 30% too narrow, by our tests."], "structure": {"cell": {"a": 7.299, "b": 12.64, "c": 7.293, "beta": 109.5}, "sites": [["Ca", "2a", 0, 0, 0], ["Ca", "4g", 0, 0.3358, 0], ["Ca", "4h", 0, 0.1673, 0.5], ["Pb", "2d", 0, 0.5, 0.5], ["Se", "4i", 0.2437, 0, 0.7542], ["Se", "8j", 0.2445, 0.1705, 0.2456]], "relaxed_in": "r²SCAN+rVV10", "starting_structure": "a calculated one from the Alexandria database"}, "values": {"mean_charges_e": {"Ca": 1.5, "Pb": 0.96, "Se": -1.41}, "mean_basin_volumes_Å3": {"Ca": 13.9, "Pb": 24.6, "Se": 37.2}}, "ground_state": {"method": "r²SCAN+rVV10", "program": "our DFT code", "energy_above_hull_meV_per_atom": 13, "magnetic_order": "none"}, "run_times": {"this_property": ["Our DFT code, r²SCAN+rVV10 single point with Bader charges (12 atoms, 5×5×5 k-mesh): 18 s on 16 vCPUs (Intel Xeon)."]}}